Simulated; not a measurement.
{"formula": "ZnPt(CN)4", "space_group": "P4_2/mcm", "property": "relaxed structure and formation energy", "method": {"name": "r²SCAN", "program": "dft", "known_error": "On compounds other than oxides and halides in our tests, it missed measured formation enthalpies by 0.06 eV per atom and volumes by 1.6% on average. Its competing phases and elements may have used one too. Put on one zero, their energies agreed within 0.13 meV per atom in nine of ten, but about one magnetic run in fifty ended in another state."}, "notes": ["A learned potential took the relaxation's first steps, and DFT finished it. No distortion of lower symmetry was looked for, except any that an order of spins or orbitals brings, so the crystal may be unstable against one.", "The values with spin–orbit coupling rest on a further run, with no atom moved. All the others leave it out.", "The hull is built from a list of measured and predicted phases of these elements, in the same method. Most of those were relaxed by a learned potential and then loosely by DFT, which in a few left the potential's cell as it was.", "In our tests the cohesive energies of 22 transition metals missed by 0.4 eV per atom on average, and a compound carries its elements' errors in proportion.", "Our list of phases has no other structure of this formula, so none was compared.", "The gap in r²SCAN is typically 20 to 30% too narrow, by our tests.", "With spin–orbit coupling a gap in r²SCAN is usually too narrow, so it needn't be nearer the real one than the gap without."], "values": {"formation_energy_eV_per_atom": 0.092, "energy_above_hull_meV_per_atom": 225, "cohesive_energy_eV_per_atom": 5.58, "band_gap_eV": 4.46, "gap_is_direct": false, "least_direct_gap_eV": 4.53, "density_g_per_cm3": 3.14, "volume_Å3_per_atom": 19.27, "magnetic_order": "none", "formation_energy_with_spin_orbit_eV_per_atom": 0.097, "band_gap_with_spin_orbit_eV": 4.14, "least_direct_gap_with_spin_orbit_eV": 4.2, "dimensions_of_bonding": 3, "is_polar": false, "nearest_neighbours_Å": {"C–N": 1.16, "Zn–N": 1.95, "Pt–C": 1.97}, "neighbours": {"Zn": "4 N at 1.95 Å [ZnN₄ tetrahedron]", "Pt": "4 C at 1.97 Å [PtC₄ square]", "C": "1 N at 1.16 Å and 1 Pt at 1.97 Å (N–C–Pt 179°)", "N": "1 C at 1.16 Å and 1 Zn at 1.95 Å (C–N–Zn 173°)"}, "lowest_mixture_of_other_formulas": [{"formula": "N2", "space_group": "Pa-3", "share_of_atoms": 0.4, "formation_energy_eV_per_atom": -0.016, "structure_is_from": "the Materials Project"}, {"formula": "C", "share_of_atoms": 0.4}, {"formula": "PtZn", "space_group": "P4/mmm", "share_of_atoms": 0.2, "formation_energy_eV_per_atom": -0.632, "structure_is_from": "the Materials Project"}], "energy_above_that_mixture_meV_per_atom": 225}, "structure": {"cell": {"a": 5.357, "c": 13.429}, "sites": [["Zn", "2b", 0, 0, 0.25], ["Pt", "2c", 0.5, 0.5, 0], ["C", "8o", 0.3154, 0.3154, 0.1033], ["N", "8o", 0.2055, 0.2055, 0.1631]], "relaxed_in": "r²SCAN", "before_relaxation": {"source": "a measured one from the Crystallography Open Database", "space_group": "P4_2/mcm", "cell": {"a": 5.359, "c": 13.455}, "sites": [["Zn", "2b", 0, 0, 0.25], ["Pt", "2c", 0.5, 0.5, 0], ["C", "8o", 0.2997, 0.2997, 0.0988], ["N", "8o", 0.1931, 0.1931, 0.1581]]}}, "measured": ["Measured at 291 K: a = 5.359 Å and c = 13.455 Å (Yuan et al., CrystEngComm, 2010; COD 7211958). The relaxed volume is 0.3% smaller. In the measured cell, the relaxed fractional coordinates put every atom within 0.14 Å of its measured place."], "notes_on_the_results": {"notes": ["The formation energy is relative to hcp Zn, fcc Pt, graphite and N₂ molecules.", "The relaxed crystal is itself among the listed phases, one from the Materials Project, and the Materials Project or the COD lists a sample in its space group.", "No moments survive from a start with parallel spins.", "The band gap is indirect, from M to Z. The least direct gap lies at A."]}, "run_times": {"relaxation_and_ground_state": ["r²SCAN single point, 3 runs (20 atoms): from 9 s (16 k-points) to 15 s (32 k-points, spin-polarised) on 4 vCPUs (AMD EPYC), summing to 36 s.", "r²SCAN relaxation (20 atoms, 32 k-points, 5 steps): 10 s on 4 vCPUs (AMD EPYC).", "r²SCAN single point with band energies, 2 runs (20 atoms, 32 k-points): 10 s (bands at 9 k-points) and 13 s (bands at 25 k-points) on 4 vCPUs (AMD EPYC).", "r²SCAN+SOC single point with band energies, 2 runs (20 atoms, 16 k-points): 14 s (bands at 11 k-points) and 15 s (with a search for the band edges over many further k-points) on 16 vCPUs (AMD EPYC).", "Together these used 12 vCPU-minutes."]}}